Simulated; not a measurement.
{"formula": "Hf2Ag", "space_group": "I4/mmm", "property": "phonon-limited electrical resistivity", "method": {"name": "Harmonic phonons and their coupling to the electrons by linear response in PBEsol, with spin–orbit coupling, and then the Boltzmann equation, whose result our own script scales to the converged plasma energy", "program": "dft", "known_error": "In our tests on 16 heavy metals it gave 0.6 to 1.3 times the measured resistivities, and typically 0.85 times."}, "notes": ["The mesh of phonons stands for a supercell 12 Å wide. The electrons' smearing of 0.4 eV, with which the phonons were calculated, can hide a weak charge-density wave. For the sums over the Fermi surface, the phonons and their coupling were interpolated onto a much denser mesh.", "The resistivity that is given without an axis is the inverse of the conductivity's mean over directions, the mean free path is a mean too, and the plasma energy a root mean square.", "In our tests on 19 superconductors, which were without spin–orbit coupling, λ in PBEsol missed the value inferred from experiment by a factor of 1.4 on average.", "It's in PBEsol since we don't run r²SCAN's linear response with spin–orbit coupling."], "caution": "Some of these results are doubtful; see the notes after them.", "structure": {"cell": {"a": 3.206, "c": 11.943}, "sites": [["Hf", "4e", 0, 0, 0.3353], ["Ag", "2a", 0, 0, 0]], "relaxed_in": "r²SCAN", "starting_structure": "a calculated one from the Materials Project"}, "values": {"resistivity_300K_microohm_cm": 21, "resistivity_by_axis_300K_microohm_cm": {"a": 21, "c": 19}, "resistivity_rise_300K_percent_per_K": 0.35, "resistivity_77K_microohm_cm": 4.1, "resistivity_of_8nm_wire_along_best_of_three_axes_300K_microohm_cm": 44, "current_weighted_mean_free_path_300K_nm": 11, "drude_lifetime_300K_fs": 19, "electronic_thermal_conductivity_by_wiedemann_franz_300K_W_per_m_K": 36, "plasma_energy_eV": 3.6, "plasma_energy_by_axis_eV": {"a": 3.5, "c": 3.6}, "root_mean_square_fermi_speed_1e6_m_per_s": 0.48, "states_of_both_spins_at_fermi_level_per_eV_per_atom": 0.42, "electron_phonon_coupling_lambda": 0.22, "transport_electron_phonon_coupling": 0.23, "phonon_energy_below_which_half_of_the_transport_coupling_lies_meV": 11, "phonon_energy_below_which_half_of_the_resistivity_at_77K_lies_meV": 11}, "ground_state": {"method": "r²SCAN", "program": "dft", "energy_above_hull_meV_per_atom": 0, "magnetic_order": "none"}, "notes_on_the_results": {"notes": ["The values aren't for the structure given, but for the one to which it relaxes again in PBEsol without spin–orbit coupling, where its volume is 2.6% smaller.", "In μΩ cm, the resistivity is 1207 times the transport coupling, λ_tr, over the square of the plasma energy in eV, times 0.98 for how fully 300 K excites the phonons, and times 0.98 for the rest: the current favours the states that scatter least, and the bands change within kT of the Fermi level. The rise with temperature and the value at 77 K are by Ziman's formula, which at 77 K lay 10 to 80% above the full Boltzmann equation in our tests.", "The wire is a square one along c, the best of three directions at right angles, whose walls scatter every electron diffusely. Wires in other directions may differ: in our two tests on cubic metals, they gave up to 7% more in NiAl, and about twice as much in ReO₃.", "The mean free path isn't scaled to the converged plasma energy, and its convergence with the mesh for the Fermi surface wasn't checked. With an eighth of the points on the mesh for the Fermi surface, the resistivity comes out within 1%, and the wire's differs by under 1%. The full mesh's density of states is within 3% of the converged one. The phonons' own mesh wasn't refined. The phonons were calculated directly at none of the wavevectors that would double the primitive cell, so an instability there could be missed."]}, "run_times": {"this_property": ["PBEsol single point (3 atoms, 147 k-points): 4 s on 4 vCPUs (Intel Xeon Platinum 8488C).", "PBEsol relaxation (3 atoms, 576 k-points, 5 steps): 14 s on 4 vCPUs (Intel Xeon Platinum 8124M).", "PBEsol relaxation (3 atoms, 3,888 k-points, 5 steps): 11 s on 16 vCPUs (AMD EPYC).", "PBEsol+SOC DFPT electron–phonon coupling with its ground state, Boltzmann resistivity and Eliashberg equations (3 atoms, 675 k-points, 25-point q-mesh, 12,800-point fine k- and q-mesh): 40 min on 60 vCPUs (Intel Xeon).", "Together these used 40 vCPU-hours."]}}